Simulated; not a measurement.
{"formula": "Zr2SeS3", "space_group": "C2/m", "property": "point defect", "of": {"defect": "Al on Zr's site", "site": ["Zr", "4i", 0.2457, 0, 0.1206]}, "method": {"name": "DD-RSH-CAM supercell at one k-point, with the atoms held where r²SCAN+rVV10 left them after a search in PBEsol, and corrected for its size", "program": "VASP 6.6.1, with our DFT code for the band gap and the permittivities, and pydefect 0.10.1 for the correction", "known_error": "Four deep acceptors' levels were 0.4 to 1.2 eV deeper than measured."}, "notes": ["VASP then ran DD-RSH-CAM on three of the defect's structures and on the perfect cell, with the atoms held. Those are the states that were stable in r²SCAN or might become so, and the hybrid hasn't tested any other charge. The valence-band top is the perfect cell's highest level, moved by r²SCAN's step from its k-point to the true top, and the gap of 1.5 eV is DD-RSH-CAM's by our DFT code. DD-RSH-CAM's share of exact exchange falls from 100% at short range to 12% at long range, which is the inverse of the crystal's electronic permittivity, and is half way between at 0.4 Å. Where a band edge is made of d levels whose shell isn't full, DD-RSH-CAM's gap can be far too wide: by 1 to 3 eV in the monoxides from MnO to NiO (Liu et al., 2020, J. Phys.: Condens. Matter 32, 015502). In our tests it is 0.7 eV too wide in TiO₂, whose shell is empty, and in LiCoO₂, whose cobalt has no moment, it is 6.5 eV where HSE06 gives 4.2.", "Only the nearest neighbours are listed, so longer bonds may be left out."], "caution": "Some of these results are doubtful; see the notes after them.", "values": {"host_band_gap_eV": 1.5, "stable_charges": [0, -1], "further_charges_may_be_stable": true, "transition_levels": [{"charges": "0/-1", "above_valence_band_eV": 0.28, "below_conduction_band_eV": 1.22}]}, "structure": {"cell": {"a": 16.075, "b": 3.707, "c": 12.832, "beta": 130.54}, "sites": [["Zr", "4i", 0.2457, 0, 0.1206], ["Zr", "4i", 0.2528, 0, 0.626], ["Se", "4i", 0.1209, 0, 0.6865], ["S", "4i", 0.1314, 0, 0.1949], ["S", "4i", 0.3677, 0, 0.0549], ["S", "4i", 0.3662, 0, 0.5518]], "relaxed_in": "r²SCAN+rVV10", "starting_structure": "a calculated one from the Alexandria database"}, "ground_state": {"method": "r²SCAN+rVV10", "program": "our DFT code", "energy_above_hull_meV_per_atom": 10, "magnetic_order": "none"}, "notes_on_the_results": {"notes": ["Charges from +1 to −1 were calculated, in a supercell of 48 atoms whose images lie 9.8 Å apart. There, at one mean-value k-point, away from Γ, VASP relaxed ten defect structures with PBEsol, and then, with r²SCAN+rVV10, the best at each charge that the defect held. A relaxation stops, often at its first step in the second functional, once it is predicted to gain under 4 meV more in the first or 8 meV in the second, and that gain is counted. One that runs out of steps may have up to 50 meV left. The size correction (after Kumagai and Oba) uses a static permittivity of 5 to 46 by axis. Of two sites it is on the one that is lowest at a charge of −1, by 0.01 eV in PBEsol. Its other charges were started only there, and on another site its levels may differ.", "As the Fermi level rises through the gap, the defect's charge goes from 0 to −1. (0/−1) lies 0.28 eV above the valence-band top and 1.22 eV below the conduction-band bottom. No positive state was found to be stable in the gap (but no starting structure put a second hole into the first one's distortion).", "Counting from the valence-band top, the study from r²SCAN+rVV10's energies, in HSE06's gap of 1.3 eV, has (0/−1) at 0.18 eV. That puts (0/−1) 1.16 eV below HSE06's conduction-band bottom. That study's energy at a charge of 0 isn't plain r²SCAN's, whose self-interaction tends to spread a carrier. The trapped hole's energy is taken from its orbital, as calculated in the same structure without that carrier.", "At a charge of −1, it has 4 S at 2.44 to 2.48 Å and 2 Se at 2.58 Å, where Zr had 4 S at 2.55 to 2.59 Å and 2 Se at 2.69 Å. At a charge of 0, with one unpaired electron and 40% of the atoms' spin on one Se, it has 4 S at 2.35 to 2.45 Å and 2 Se at 2.55 to 2.69 Å, where Zr had 4 S at 2.55 to 2.59 Å and 2 Se at 2.69 Å.", "The remaining notes are on the crystal's structure and ground state.", "At its size, the gap in r²SCAN+rVV10 is typically 20 to 40% too narrow, by our tests, and can be under half the real one."]}, "run_times": {"this_property": ["Our DFT code, r²SCAN DFPT permittivity and Born charges with their ground state (12 atoms, 80 k-points, 320-point k-mesh for the density and further k-points of its own for the field's response): 96 s on 16 vCPUs (AMD EPYC).", "Our DFT code, RPA@r²SCAN dielectric matrix at one q-point with its ground state (12 atoms, 3 k-points, 1,212 empty bands, 150 eV screening cutoff): 21 s on 16 vCPUs (AMD EPYC).", "Our DFT code, DD-RSH-CAM single point (12 atoms, 60 k-points): 1.8 min on 16 vCPUs (AMD EPYC).", "Our DFT code, DD-RSH-CAM's screened stand-in single point with band energies (12 atoms, 60 k-points, bands at 4 k-points): 3.5 min on 16 vCPUs (AMD EPYC).", "Our DFT code, r²SCAN single point, 2 runs (12 atoms): 14 s (36 k-points) and 24 s (135 k-points) on 4 vCPUs (AMD EPYC).", "Our DFT code, r²SCAN single point with band energies, 2 runs (12 atoms, 80 k-points): 9 s (bands at 69 k-points) and 15 s (bands at 157 k-points) on 16 vCPUs (AMD EPYC).", "Our DFT code, HSE06 single point with band energies (12 atoms, 60 k-points, bands at 4 k-points): 2.8 min on 16 vCPUs (AMD EPYC).", "Our DFT code, r²SCAN single point with band energies (12 atoms, 81 k-points, bands at 4 k-points): 12 s on 4 vCPUs (AMD EPYC).", "Our DFT code, r²SCAN DFPT Γ-point phonons, permittivity and Born charges with their ground state (12 atoms, 80 k-points, 320-point k-mesh for the density and further k-points of its own for the field's response): 2.5 min on 16 vCPUs (AMD EPYC).", "pydefect, finite-size charge corrections, 19 runs: 2 to 4 s each on 4 vCPUs (AMD EPYC), summing to 54 s.", "Its runs, timed or not, include those on the perfect crystal, and the semilocal search for the defect's structures."]}}